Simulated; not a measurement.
{"formula": "ScAlTe3", "space_group": "Ama2", "property": "band gap under pressure", "method": {"name": "r²SCAN+rVV10, from cells of slightly less and more volume with the shape and atoms relaxed, at 0 K", "program": "dft", "known_error": "In our tests of r²SCAN on nine mostly stiff crystals without moments, the gap's dE/d ln V was on average 1.0 eV from the measured one and its dE/dP 7 meV per GPa, though a soft crystal's error per GPa can be many times that."}, "notes": ["Its molecules, chains or layers are only weakly bound to one another, so the modulus, and any slope per GPa, is rough.", "The slopes leave out spin–orbit coupling, which can change them.", "The remaining notes are on the crystal's structure and ground state.", "Without spin–orbit coupling, a narrow gap in r²SCAN+rVV10 of a compound of Sb, Te, Hg or Tl can be too wide as well as too narrow.", "With spin–orbit coupling a gap in r²SCAN+rVV10 is usually too narrow, so it needn't be nearer the real one than the gap without."], "caution": "Some of these results are doubtful; see the notes after them.", "values": {"gap_slope_with_pressure_meV_per_GPa": -63.2, "gap_slope_with_log_volume_eV": 1.06, "least_direct_gap_slope_with_log_volume_eV": 1.04, "hydrostatic_bulk_modulus_GPa": 16.7}, "structure": {"cell": {"a": 4.152, "b": 23.335, "c": 6.892}, "sites": [["Sc", "4b", 0.25, 0.1709, 0], ["Al", "4b", 0.25, 0.3725, 0.0813], ["Te", "4b", 0.25, 0.0732, 0.7312], ["Te", "4b", 0.25, 0.2722, 0.2595], ["Te", "4b", 0.25, 0.3878, 0.7106]], "relaxed_in": "r²SCAN+rVV10", "starting_structure": "a calculated one from the Alexandria database"}, "ground_state": {"method": "r²SCAN+rVV10", "program": "dft", "energy_above_hull_meV_per_atom": 18, "band_gap_eV": 0.96, "band_gap_with_spin_orbit_eV": 0.79, "magnetic_order": "none"}, "notes_on_the_results": {"notes": ["With 2% less and more volume (steps of 0.02 in ln V), and the shape and atoms relaxed, the pressure changes by +0.37 and −0.30 GPa, which is a bulk modulus of 16.7 GPa. Each 1% of volume changes a by 0.10%, b by 0.74% and c by 0.16%.", "The r²SCAN+rVV10 gap changes by −22 meV when squeezed and by +20 meV when stretched, so dE/d ln V is 1.06 eV and dE/dP is −63.2 meV per GPa.", "The least direct gap changes by −22 meV when squeezed and by +20 meV when stretched, so its dE/d ln V is 1.04 eV and its dE/dP is −62.0 meV per GPa.", "In this method a strain lowers the structure's energy, so it is mechanically unstable, and these results are for it with its symmetry kept."]}, "run_times": {"this_property": ["r²SCAN+rVV10 relaxation in a fixed cell, 6 runs (10 atoms, 112 k-points): from 10 s (1 step) to 39 s (5 steps) on 16 vCPUs (AMD EPYC), summing to 2.6 min.", "r²SCAN+rVV10 single point with band energies, 3 runs (10 atoms, 80 k-points, bands at 30 k-points): 11 to 16 s each on 16 vCPUs (AMD EPYC), summing to 38 s.", "Together these used 52 vCPU-minutes."]}}